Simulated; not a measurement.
{"formula": "C4H10N2O2", "space_group": "Pnma", "property": "refractive index and optical absorption", "method": {"name": "r²SCAN+rVV10 by independent particles, moved to HSE06's gap, without excitons, local fields, phonons or spin–orbit coupling", "program": "dft", "known_error": "In our tests on three crystals of molecules or rare-gas atoms the refractive index was 6 to 9% too high, partly because their relaxed cells are denser than the measured ones."}, "notes": ["Local fields, which are strong in a molecule or a molecular ion, would lower the index most along its bonds, and can halve the birefringence, though they hardly changed a carbonate's.", "The onsets rest on HSE06's gap, which is too narrow in such crystals, and leave out excitons, which lower a real edge and so take back much of that error, or reverse it. In our two tests, that gap lay 0.3 and 0.4 eV above the measured edge of absorption.", "The remaining notes are on the crystal's structure and ground state.", "In a crystal of molecules, the gap in r²SCAN+rVV10 was typically 35 to 45% narrower than by G₀W₀ in our tests."], "caution": "The crystal's structure or ground state is in some doubt; see the notes after the results.", "values": {"refractive_index_at_long_wavelengths": 1.52, "electronic_permittivity": 2.3, "refractive_index_at_589_nm": 1.53, "refractive_index_at_589_nm_by_polarisation": {"along a": 1.44, "along b": 1.64, "along c": 1.5}, "birefringence_at_long_wavelengths": 0.181, "birefringence_at_589_nm": 0.194, "abbe_number": 55, "onset_of_direct_absorption_at_1_per_μm_eV": 6.42, "onset_above_band_gap_eV": 0.3, "onset_of_direct_absorption_at_10_per_μm_eV": 6.78, "direct_absorption_at_589_nm_per_μm": 0, "efficiency_of_an_ideal_solar_cell_0.5_μm_thick_by_direct_absorption_percent": 0.0}, "structure": {"cell": {"a": 9.115, "b": 9.252, "c": 7.848}, "sites": [["C", "4c", 0.0529, 0.25, 0.1078], ["C", "4c", 0.1367, 0.25, 0.274], ["C", "4c", 0.3165, 0.25, 0.745], ["C", "4c", 0.3924, 0.25, 0.9131], ["H", "4c", 0.4357, 0.25, 0.362], ["H", "4c", 0.5106, 0.25, 0.8906], ["H", "8d", 0.0753, 0.1531, 0.033], ["H", "8d", 0.1335, 0.6532, 0.4861], ["H", "8d", 0.1895, 0.5302, 0.2315], ["H", "8d", 0.2582, 0.6257, 0.0498], ["O", "8d", 0.1677, 0.1299, 0.3413], ["N", "8d", 0.2143, 0.6261, 0.1711]], "relaxed_in": "r²SCAN+rVV10", "starting_structure": "a measured one from the Crystallography Open Database"}, "ground_state": {"method": "r²SCAN+rVV10", "program": "dft", "energy_above_hull_meV_per_atom": 68, "magnetic_order": "none"}, "notes_on_the_results": {"notes": ["Every transition is moved up by 1.30 eV, which makes the least direct gap 6.12 eV, as in HSE06. That is also its band gap.", "The transition across r²SCAN+rVV10's least direct gap, at Γ, is forbidden or nearly so: its Kane energy 2|p|²/m is under 0.01 eV. The first transition at that point whose mean Kane energy is 1 eV or more lies 0.73 eV higher.", "Direct absorption that is under 1 per μm, but can still matter in a thick piece, begins at the least direct gap of 6.12 eV.", "Some polarisation reaches 1 per μm at 6.36 eV, and at 6.63 eV all of them do, a spread of 0.27 eV. By axis, it is first reached at 6.63 eV along a, 6.36 eV along b and 6.48 eV along c.", "Up to 13 eV, the mean ε₂, smoothed by 0.1 eV, has 6 peaks, of which the lowest in energy and the most prominent are 1.6 at 7.0 eV, 1.9 at 9.5 eV, 1.5 at 10.4 eV and 2.0 at 12.4 eV.", "The remaining notes are on the crystal's structure and ground state.", "Its volume ends 8% smaller and its cell's a ends 9% shorter than in the measured structure from which it began. The calculation leaves out thermal and zero-point expansion.", "Another structure of this formula, a measured one (COD 9007523) in space group R3c, made of separate C₂H₅ON molecules, lies 7 meV per atom below the crystal."]}, "run_times": {"this_property": ["HSE06 single point with band energies (72 atoms, 8 k-points, bands at 4 k-points): 29 s on 16 vCPUs (Intel Xeon).", "r²SCAN+rVV10 single point with independent-particle optics (72 atoms, 36 k-points, 262 bands, k·p interpolation between the k-points): 63 s on 16 vCPUs (Intel Xeon).", "r²SCAN+rVV10 single point with independent-particle optics (72 atoms, 36 k-points, 1 k-point for the optics, 114 empty bands): 34 s on 16 vCPUs (Intel Xeon).", "Together these used 34 vCPU-minutes."]}}